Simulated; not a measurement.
{"formula": "RhPt6Ge", "space_group": "Fmmm", "property": "optical response and colour of a metal", "method": {"name": "r²SCAN", "program": "dft", "known_error": "In our tests on 21 metals, its reflectance near 633 nm missed the measured one by 4 percentage points in the median, but by 19 to 28 in copper, TiN and AuAl₂, and in an earlier test by 38 in VN."}, "notes": ["The spectrum is that of independent particles, without local fields or spin–orbit coupling. The free electrons' damping isn't calculated, but taken as 0.1 eV. The transitions between bands are smeared by 0.1 eV, and their lifetimes, which would smooth peaks and dips, are left out.", "A reflectance is a flat surface's at normal incidence, and the colour is that of its mirror reflection in daylight. They and ε are means over polarisations. The film is free-standing and has that mean ε, and the sunlight is AM1.5G. The sphere is far smaller than the wavelength, and a value for a range is a mean over photon energy.", "The lowest plasmon is taken as the first energy at which ε₁ rises through zero with an ε₂ under 2, or under 5 if that zero is sharp."], "values": {"unscreened_plasma_energy_of_free_electrons_eV": 4.22, "least_unscreened_plasma_energy_over_polarisations_eV": 3.53, "polarisation_of_plasmon_and_onset": "along a", "lowest_plasmon_eV": null, "interband_onset_eV": null, "reflectance_percent": {"450 nm": 64, "550 nm": 70, "633 nm": 73, "650 nm": 73}, "permittivity_at_633_nm": {"ε1": -18, "ε2": 26}, "interband_ε2": {"0.5 eV": 128, "0.75 eV": 113, "1 eV": 77, "1.25 eV": 59, "1.5 eV": 47, "2 eV": 25, "3 eV": 13, "5 eV": 6.8}, "plasmonic_quality_−ε1/ε2_at_633_nm": 0.7, "colour_CIELAB": {"L*": 87, "a*": 0, "b*": 4, "C*": 4}, "sunlight_absorbed_by_an_opaque_piece_percent": 27, "daylight_through_a_10_nm_film_percent": 17, "width_of_hyperbolic_range_eV": 0.0, "absorption_of_a_small_sphere_in_water_um2_per_um3": {"400 to 700 nm": 12, "700 to 1350 nm": 2.4}, "mean_interband_ε2_from_800_to_2500_nm": 83}, "structure": {"cell": {"a": 5.442, "b": 7.465, "c": 11.896}, "sites": [["Rh", "4a", 0, 0, 0], ["Pt", "8i", 0, 0, 0.2446], ["Pt", "16j", 0.25, 0.25, 0.1201], ["Ge", "4b", 0, 0, 0.5]], "relaxed_in": "r²SCAN", "starting_structure": "a calculated one from the Alexandria database"}, "ground_state": {"method": "r²SCAN", "program": "dft", "energy_above_hull_meV_per_atom": 92, "magnetic_order": "none"}, "notes_on_the_results": {"notes": ["The free electrons' plasma energy is 4.22 eV (5.1 along a, 3.8 along b and 3.5 along c). The plasmon is given for light polarised along a, where the crystal conducts best. That polarisation's ε₁ first rises through zero at 13.37 eV, but with an ε₂ of 2.3 that is too damped to count as a plasmon. With such a loss a zero counts only if its width is under a fifth of its energy, and this one's width is more than that energy. That polarisation has no plasmon up to 24 eV.", "For light polarised along a, the ε₂ of the transitions between bands is already over 1 at 0.3 eV, the lowest energy that is looked at, so no onset is given.", "At 633 nm, depending on the polarisation, it reflects 74% along a, 72% along b and 72% along c, a contrast of 3 points by the unrounded values.", "The absorption of a small sphere of it in water has no strong, clear peak between 0.5 and 5 eV, but rises to 75 μm² per μm³ by 5 eV. The sphere's plasmon needs ε₁ near −3.5 and a small ε₂.", "From 5.88 eV to 6.39 eV, ε₁ is negative for one polarisation and positive for another, and that is the widest of several such stretches. But to count as hyperbolic it has to be larger in size than ε₂ in both, and no such range is 0.05 eV wide. Within that stretch it comes nearest at 5.96 eV, where ε is −0.42 + 5.9i along a, −0.97 + 5.8i along b and 0.17 + 5.8i along c."]}, "run_times": {"this_property": ["r²SCAN single point with independent-particle optics (8 atoms, 504 k-points, 144 bands, k·p interpolation between the k-points): 2.1 min on 4 vCPUs (AMD EPYC)."]}}